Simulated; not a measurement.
{"fragment": "CH2", "formula": "CH2", "face": "C49-TiSi₂(021)", "about": "Part of a network of reactions for the thermal atomic layer deposition of TiSi2 on itself. The slab was cut from the crystal at rev-vdW-DF2's lattice (a = 3.537, b = 13.585, c = 3.572 Å), and is 8.6 Å thick, with its lowest 56% of atoms held and Si outermost. In rev-vdW-DF2 it had the lowest surface energy, by only 0.1%, of 34 endings of 9 low-index faces that aren't polar, each in its smallest cell, at chemical potentials midway between those of the film's equilibria with its two neighbouring solids. In rev-vdW-DF2's tests of this slab with Cl, CO and an adatom, a finer k-mesh than the energies' moved an energy of adsorption by up to 0.010 eV (0.7%), a wider cell (where the site was the same) by 0.01 eV (0.8%), and more held layers by 0.04 eV (3.3%), where the percentages are of those energies' mean size. By rev-vdW-DF2's static energies this ending would take up more Si even at the film's Si-poor limit, so a lone fragment here binds to a face that would probably be partly covered. The solid TiSi2 of a cycle's reactions is the usual form, against which this one's static energy is -0.015 eV an atom in rev-vdW-DF2. The film is taken to be this form of the crystal, though it may grow in another, or be amorphous.", "method": "Plane-wave PAW DFT. rev-vdW-DF2 made the structures and vibrations, from starts that learned potentials proposed, and r²SCAN+rVV10, optB88-vdW and RPBE are single points on those structures. optB88-vdW is close kin to rev-vdW-DF2, so their agreement shows little, and RPBE has no dispersion, so it binds large fragments too weakly. A star marks what is adsorbed. Each fragment is alone in its cell on a clean face, where a film that grows is crowded and rough. Energies are electronic, with no zero-point energy unless they say so. The slab is Ti30Si60, with its lowest 50 atoms held, in a cell of 1.36 nm² by 22.5 Å, with a dipole correction. Its k-mesh is 2×2 shifted for structures and 3×3 for energies, which are extrapolated from a Gaussian smearing of 0.2 eV. Each energy had a search for lower electronic states. rev-vdW-DF2's also tested for a magnet, and the other methods have spin only where it found one. Free molecules and solids were relaxed in rev-vdW-DF2 too, in cells and meshes of their own, and each method has one cutoff for them and the slab. Atoms count as bonded within 1.22 times the sum of their covalent radii plus 0.1 Å, and hollows of different stacking aren't told apart. Wavenumbers are with the slab held still, so by the reduced mass the stretch of a bond to one of its atoms is too low, by up to about half where that atom is much the lighter.", "search": "The learned potential PET-MAD relaxed 32 starts, which were made by docking it at random sites. It then tried 16 changes to the lowest. Another learned potential relaxed 96 more starts. DFT relaxed 3 of the proposed structures.", "known_errors": ["Against 9 binding energies of H, O and small molecules on Ru, Rh and Ir, derived from measurements, the mean absolute error was 0.33 eV (29% of the mean size) in rev-vdW-DF2, 0.49 (43%) in r²SCAN+rVV10, 0.33 (29%) in optB88-vdW and 0.29 (25%) in RPBE. In rev-vdW-DF2, all of them were too strong. RPBE's error is mostly that of NH₃ and two alkanes, which it binds too weakly or not at all. In rev-vdW-DF2, 7 differences between them of over 0.2 eV (0.61 on average) were 25% off, and 100% had the right sign. So rev-vdW-DF2 missed our pass mark (0.2 eV and 25%, with differences under 50% off and 85% right in sign). Trends between faces are barely tested. No measured case had a halogen, a precursor or a large ligand, or was on Mo or a compound.", "A random 75 early fragments were searched again, about three times as hard and from another seed. In rev-vdW-DF2 that found a state over 0.1 eV lower (3% of a mean formation energy) in 6 of them, by at most 0.8 eV. The larger ones among them had had about 50 to 65 starts on PET-MAD, where later ones have 112."], "formation_energy_eV": {"reaction": "CH4(g) → CH2* + H2(g)", "rev-vdW-DF2": 0.59, "r²SCAN+rVV10": 0.61, "optB88-vdW": 0.57, "RPBE": 1.0, "range": "0.43 eV, 62% of their mean size (0.04 eV without RPBE)", "signs": "agree"}, "in_rev-vdW-DF2": {"bonded": "C to 1 Si and 1 Ti", "bonds_to_the_slab_Å": {"C1–Si(s)": [1.84], "C1–Ti(s)": [2.22]}, "own_bonds_Å": {"C1–H2": 1.1, "C1–H3": 1.1}, "bader_charge_e": -1.07, "bader_charges_e": {"C1": -1.14, "H2": 0.04, "H3": 0.04}, "work_function_eV": {"clean": 4.95, "with_it": 4.89}, "d_band_centre_of_the_bonded_atoms_when_clean_eV": 1.01, "largest_move_of_a_slab_atom_Å": 0.2, "wavenumbers_cm-1": "170 336 491 586 711 724 1294 2973 3053", "poses_and_their_eV_above_it_on_the_structures_mesh": [["C to 1 Si and 1 Ti", 0.0], ["C to 1 Si and 2 Ti", 0.18], ["C to 2 Si", 0.31]], "structure_Å": "C1 0.00 0.00 0.88; H2 -0.62 0.67 1.48; H3 0.75 -0.53 1.48; Ti(s) 0.87 1.00 -0.90; Si(s) -0.92 -1.06 -0.31"}, "run_times": ["a search for a fragment's poses with the learned potential PET-MAD (93 atoms): 88 s on 16 vCPUs (Intel Xeon).", "relaxations with a learned potential, and not DFT (93 atoms): 9 s on one shared H100.", "rev-vdW-DF2 relaxation of a slab, 4 runs (90 to 93 atoms): 52 to 184 s each on 16 vCPUs (AMD EPYC, Intel Xeon).", "rev-vdW-DF2 single point on a slab, with a search for lower electronic states, 3 runs (90 to 93 atoms): 19 to 965 s each on 16 vCPUs (AMD EPYC, Intel Xeon).", "r²SCAN+rVV10 single point on a slab, with a search for lower electronic states, 2 runs (90 to 93 atoms): 239 to 596 s each on 16 vCPUs (Intel Xeon).", "optB88-vdW single point on a slab, with a search for lower electronic states, 2 runs (90 to 93 atoms): 46 to 154 s each on 16 vCPUs (AMD EPYC, Intel Xeon).", "RPBE single point on a slab, with a search for lower electronic states, 2 runs (90 to 93 atoms): 59 to 128 s each on 16 vCPUs (Intel Xeon).", "rev-vdW-DF2 force constants of an adsorbate by finite differences in the DFT code (93 atoms): 213 s on 16 vCPUs (AMD EPYC)."]}